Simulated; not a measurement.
{"formula": "Mg4NbPd5", "space_group": "P4/mmm", "property": "plasma frequency and Fermi velocity", "method": {"name": "r²SCAN", "program": "The DFT code and BoltzTraP2 26.3.1", "known_error": "In our tests on 28 metals, its plasma frequencies missed the measured ones by 13% in the median and were mostly too high, most of all in the magnets Fe and FeSn, at 1.7 and 2.6 times the measured."}, "notes": ["BoltzTraP2 interpolated the bands from 5648 irreducible k-points. The sums over the Fermi surface are at 300 K, without spin–orbit coupling. The plasma frequency is Drude's, unscreened. All electrons are taken to have one mean free path λ, which isn't calculated. Correlations that make electrons heavier are left out."], "values": {"plasma_frequency_eV": 5.19, "rms_fermi_velocity_1e5_m_per_s": 6.79, "resistivity_times_mean_free_path_1e-16_ohm_m2": 13.3, "lowest_plasma_frequency_eV": 5.06, "highest_plasma_frequency_eV": 5.46, "resistivity_times_mean_free_path_along_best_axis_1e-16_ohm_m2": 13.0, "resistivity_times_mean_free_path_along_worst_axis_1e-16_ohm_m2": 13.4}, "structure": {"cell": {"a": 2.974, "c": 17.773}, "sites": [["Mg", "2g", 0, 0, 0.206], ["Mg", "2g", 0, 0, 0.4022], ["Nb", "1a", 0, 0, 0], ["Pd", "1d", 0.5, 0.5, 0.5], ["Pd", "2h", 0.5, 0.5, 0.1064], ["Pd", "2h", 0.5, 0.5, 0.3042]], "relaxed_in": "r²SCAN", "starting_structure": "a calculated one from the Alexandria database"}, "ground_state": {"method": "r²SCAN", "program": "dft", "energy_above_hull_meV_per_atom": 27, "magnetic_order": "none"}, "notes_on_the_results": {"notes": ["The plasma frequency is 5.06 eV in the ab plane and 5.46 along c, with a root mean square of 5.19. On their own k-mesh, these sums have 0.35 states per eV and atom at the Fermi level.", "The resistivity times λ is 13.4 × 10⁻¹⁶ Ω m² in the ab plane and 13.0 along c, with a harmonic mean of 13.3."]}, "run_times": {"this_property": ["r²SCAN single point with band energies (10 atoms, 507 k-points, bands at 63 k-points): 19 s on 4 vCPUs (AMD EPYC).", "r²SCAN single point with band energies, 16 runs (10 atoms, 507 k-points): from 10 s (bands at 155 k-points) to 23 s (bands at 941 k-points) on 16 vCPUs (AMD EPYC), summing to 4.9 min.", "BoltzTraP2, band interpolation and Boltzmann transport, 5 runs (10 atoms, 10 bands): from 9 s (63 irreducible k-points) to 47 s (2,112 irreducible k-points) on 4 vCPUs (AMD EPYC), summing to 97 s.", "BoltzTraP2, band interpolation and Boltzmann transport (10 atoms, 10 bands, 5,648 irreducible k-points): 3.2 min on 32 vCPUs (AMD EPYC).", "Together these used 3.1 vCPU-hours."]}}